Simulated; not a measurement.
{"material": "amorphous SiO₂/largely crystalline HfO₂ with an oxide layer of 75% Po and 25% Ra", "family": "dipole layers between amorphous silica and largely crystalline hafnia", "design": {"dopant": "Ra", "codopant": "Po", "share": 75}, "added_cations_1e14_per_cm2": {"Po": 5.44, "Ra": 1.81}, "method": "Learned potentials made this structure. NEP89 quenched the two films, and PET-MAD relaxed them, and then, with every mass set to 25 u, melted the middle of the stack at 5000 K, held it at 3200 K for 4.5 ps, cooled it to 1400 K in 9 ps and then to 100 K, and relaxed it. r²SCAN at 500 eV (PAW, Γ point, dipole correction) then relaxed it for up to 12 steps, towards 0.12 eV/Å. Atoms tagged 0 stayed where the potentials put them, and those tagged 2 moved as one body. The undoped stacks' and crystalline oxides' values were calculated beforehand in the DFT code, with the same PAW files. A threshold shift is the vacuum step of a blank, which is the same stack with a layer of HfO₂, less this stack's.", "check_against_measurements": "This method missed its check: for six elements, differences between mean shifts were 0.32 V off, where 0.25 was allowed and predicting no change gives 0.44. That supports a large change's direction, and not its size. The other quantities are unchecked. No measured shift was compared for Po. No measured shift was compared for Ra.", "limits": "There is no silicon channel, gate metal or fixed charge, and the layer was put at the interface by hand. The potentials have no explicit long-range electrostatics. PET-MAD's energies favour large dipoles more than r²SCAN's do, so it probably exaggerates differences between layers. The slab's free faces can set its gap. The melt's height is fixed by an assumed volume for each oxide, which the added thickness mostly repeats.", "note": "This is one small glass. Its step scatters from glass to glass by 0.6 to 1.2 V, depending on the layer, so only the mean of many is a prediction. A state's shares are as the DFT code divides it among the atoms, and another division would give other shares.", "zero_of_the_shifts": "The blank only adds HfO₂ to HfO₂, which should shift nothing, yet its vacuum step lies 0.26 ± 0.05 V from that of the stack with no layer, for an unknown cause. So the zero of these shifts is unsure by about that much, and those from the blank were mostly more negative than the measured ones.", "threshold_shift_of_all_cells_V": {"mean": -1.266, "standard_error": 0.074, "cells": 126, "mean_from_the_stack_with_no_layer": -0.997}, "r2SCAN": {"vacuum_step_hafnia_less_silica_eV": -0.627, "slab_gap_eV": 3.699, "highest_filled_state_shares": {"O": 0.95, "Si": 0.0, "Hf": 0.04, "Po": 0.01, "Ra": 0.0}, "lowest_empty_state_shares": {"O": 0.49, "Si": 0.02, "Hf": 0.02, "Po": 0.45, "Ra": 0.01}, "threshold_shift_V": -1.234, "largest_force_left_eV_per_angstrom": 0.557, "dopants": {"Po": {"effective_coordination_number": 3.73, "oxygen_bond_angstrom": 2.082, "share_of_its_oxygens_on_Si": 0.55, "share_of_its_oxygens_on_Hf": 0.36}, "Ra": {"effective_coordination_number": 7.66, "oxygen_bond_angstrom": 2.863, "share_of_its_oxygens_on_Si": 0.2, "share_of_its_oxygens_on_Hf": 0.67}}, "Si_O_Si_bridges": 41, "oxygens_on_one_Si": 14, "O_O_bonds": 0}, "structure_from_the_learned_potentials": {"cell_angstrom": [10.5, 10.5, 30.0], "elements": "O O O O Si O Si O O O O O Si O O Si Si Si O Si Si O O O Si O Si O O Si O O O Si O O O O O Si Si O O Si O O O O O Si Si O O O O O O Si Si O Si O O O Si Si O O Si O O Si O Hf Hf O O O O O O O O O O O O Hf O O Hf Hf O O O Hf Hf O O Hf O Hf Hf O Hf Hf Hf Hf O O Hf O Hf O O O O O O O O O O Hf O O O O Hf Hf Hf Hf O O O O Hf O Hf O O Hf O O O O Po Po O O O O Po O O Ra Po Ra O Po O Po O O O O", "tags": "0100111100100001010001101111000100100000111011001000101111110001101011012121122222111221122212221112111211211122221211112111212221121222222121111111111111111111111111", "positions_angstrom": [[7.958, 3.794, 7.805], [6.163, 8.495, 10.178], [5.118, 6.359, 5.505], [9.864, 5.05, 6.254], [2.832, 9.841, 9.634], [0.729, 3.004, 9.92], [4.584, 3.28, 10.453], [5.415, 9.219, 15.879], [9.252, 0.925, 7.956], [0.346, 1.408, 5.823], [4.202, 3.998, 11.854], [6.62, 9.999, 7.819], [1.799, 3.466, 8.767], [5.679, 4.941, 7.594], [5.818, 0.955, 5.646], [1.281, 8.303, 11.658], [1.825, 1.175, 6.501], [6.057, 8.688, 11.787], [1.164, 7.209, 6.712], [4.845, 2.131, 6.196], [5.746, 4.946, 5.961], [6.019, 3.807, 9.837], [7.176, 2.214, 12.281], [1.703, 10.051, 6.506], [0.891, 1.502, 10.582], [3.751, 6.323, 14.211], [8.135, 6.571, 12.159], [5.917, 5.38, 15.304], [5.318, 7.782, 7.834], [0.31, 5.913, 7.286], [3.46, 8.271, 6.16], [5.017, 1.711, 10.75], [8.858, 8.914, 8.985], [5.643, 9.071, 8.768], [2.548, 9.172, 11.083], [2.117, 8.838, 8.585], [7.311, 4.863, 5.496], [4.976, 3.59, 5.444], [1.847, 2.175, 7.789], [2.095, 8.552, 6.986], [9.488, 7.507, 9.594], [7.505, 0.08, 14.881], [7.543, 0.666, 10.088], [9.296, 1.217, 6.327], [9.465, 6.467, 13.034], [3.286, 3.575, 9.461], [4.357, 10.012, 9.086], [9.771, 6.56, 8.311], [8.482, 6.691, 10.566], [6.4, 3.652, 8.278], [5.002, 7.804, 6.234], [8.697, 2.614, 5.751], [0.354, 7.766, 10.453], [8.28, 0.032, 5.777], [10.102, 0.51, 10.379], [6.117, 10.275, 12.083], [2.161, 7.14, 12.447], [8.883, 0.086, 9.313], [6.485, 1.16, 11.276], [0.464, 9.064, 12.808], [6.719, 10.214, 6.182], [3.318, 1.574, 5.923], [5.481, 2.404, 7.707], [8.083, 3.583, 14.653], [6.034, 0.192, 15.511], [8.514, 4.124, 6.308], [2.157, 0.787, 9.852], [6.064, 8.851, 5.557], [4.38, 5.784, 15.622], [7.335, 7.977, 12.494], [1.253, 4.799, 8.018], [3.47, 7.641, 13.348], [6.31, 2.29, 22.732], [8.967, 9.127, 20.342], [7.775, 2.288, 24.124], [3.054, 8.862, 14.357], [10.305, 4.094, 20.937], [1.057, 5.79, 22.735], [1.057, 9.295, 22.732], [1.06, 2.294, 22.741], [9.033, 9.304, 22.534], [3.821, 7.544, 24.491], [3.466, 4.6, 16.158], [7.422, 2.039, 19.343], [2.473, 3.886, 20.543], [6.627, 4.036, 24.554], [3.784, 9.305, 22.535], [8.866, 4.426, 16.254], [7.542, 4.474, 17.674], [3.819, 4.042, 24.501], [5.197, 7.539, 23.025], [7.78, 5.787, 24.123], [2.351, 1.083, 15.795], [1.382, 7.543, 24.544], [9.035, 2.291, 22.542], [5.191, 0.541, 23.024], [6.282, 3.897, 19.172], [5.232, 5.582, 18.919], [5.07, 0.483, 20.806], [10.441, 0.543, 23.026], [4.722, 9.523, 18.53], [6.068, 0.631, 18.848], [3.647, 9.441, 20.349], [6.632, 7.538, 24.55], [3.837, 5.689, 20.323], [2.041, 3.254, 15.992], [7.78, 9.292, 24.12], [3.572, 2.238, 20.414], [9.744, 0.517, 20.855], [2.225, 2.997, 17.962], [2.529, 5.79, 24.12], [6.307, 9.29, 22.735], [2.528, 2.292, 24.129], [9.067, 4.042, 24.498], [7.821, 7.369, 20.155], [1.376, 0.54, 24.553], [4.3, 7.031, 16.739], [9.231, 6.327, 15.927], [2.401, 8.651, 18.926], [7.765, 4.258, 20.496], [9.066, 0.54, 24.499], [10.365, 7.508, 20.866], [5.013, 3.996, 20.939], [9.008, 5.847, 20.466], [6.624, 0.541, 24.55], [10.111, 5.682, 18.727], [3.818, 0.543, 24.497], [1.379, 4.044, 24.556], [10.444, 7.543, 23.022], [9.028, 2.417, 20.445], [0.844, 7.411, 18.572], [10.443, 4.04, 23.03], [7.528, 9.842, 19.168], [9.034, 5.793, 22.538], [9.072, 7.544, 24.491], [3.787, 5.788, 22.538], [2.528, 9.295, 24.119], [3.784, 2.295, 22.543], [5.192, 4.037, 23.029], [9.956, 8.864, 18.619], [6.308, 5.786, 22.739], [1.038, 4.089, 19.124], [4.472, 7.563, 20.852], [0.104, 3.571, 16.532], [9.371, 8.813, 14.998], [6.251, 0.98, 16.899], [6.398, 3.853, 13.601], [3.459, 8.891, 16.842], [2.496, 0.601, 20.31], [7.126, 5.307, 12.374], [1.282, 1.869, 12.129], [10.296, 0.942, 14.564], [9.124, 10.302, 13.534], [1.199, 4.542, 14.358], [4.878, 2.384, 18.886], [7.001, 7.446, 17.55], [0.114, 7.215, 14.693], [10.119, 0.583, 17.176], [10.223, 2.537, 18.93], [2.991, 0.664, 13.923], [4.961, 0.959, 14.509], [2.005, 3.95, 12.613], [4.717, 8.04, 12.403], [1.27, 7.686, 16.643], [3.0, 2.815, 14.001], [2.184, 5.947, 19.165]]}, "structure_after_r2SCAN": {"cell_angstrom": [10.5, 10.5, 30.0], "elements": "O O O O Si O Si O O O O O Si O O Si Si Si O Si Si O O O Si O Si O O Si O O O Si O O O O O Si Si O O Si O O O O O Si Si O O O O O O Si Si O Si O O O Si Si O O Si O O Si O Hf Hf O O O O O O O O O O O O Hf O O Hf Hf O O O Hf Hf O O Hf O Hf Hf O Hf Hf Hf Hf O O Hf O Hf O O O O O O O O O O Hf O O O O Hf Hf Hf Hf O O O O Hf O Hf O O Hf O O O O Po Po O O O O Po O O Ra Po Ra O Po O Po O O O O", "tags": "0100111100100001010001101111000100100000111011001000101111110001101011012121122222111221122212221112111211211122221211112111212221121222222121111111111111111111111111", "positions_angstrom": [[7.958, 3.794, 7.805], [6.16, 8.408, 10.135], [5.118, 6.359, 5.505], [9.864, 5.05, 6.254], [2.851, 9.802, 9.644], [0.74, 2.961, 9.915], [4.609, 3.254, 10.463], [5.401, 8.665, 15.714], [9.252, 0.925, 7.956], [0.346, 1.408, 5.823], [4.264, 3.938, 11.878], [6.62, 9.999, 7.819], [1.799, 3.466, 8.767], [5.679, 4.941, 7.594], [5.818, 0.955, 5.646], [1.365, 8.252, 11.661], [1.825, 1.175, 6.501], [6.053, 8.541, 11.754], [1.164, 7.209, 6.712], [4.845, 2.131, 6.196], [5.746, 4.946, 5.961], [6.034, 3.791, 9.836], [7.206, 2.015, 12.296], [1.703, 10.051, 6.506], [0.838, 1.443, 10.564], [3.729, 5.965, 14.12], [8.217, 6.508, 12.127], [5.996, 5.185, 15.19], [5.318, 7.782, 7.834], [0.31, 5.913, 7.286], [3.46, 8.271, 6.16], [5.021, 1.679, 10.735], [8.858, 8.914, 8.985], [5.643, 9.071, 8.768], [2.685, 9.043, 11.052], [2.117, 8.838, 8.585], [7.311, 4.863, 5.496], [4.976, 3.59, 5.444], [1.847, 2.175, 7.789], [2.095, 8.552, 6.986], [9.508, 7.516, 9.595], [7.412, -0.565, 14.528], [7.488, 0.578, 10.057], [9.296, 1.217, 6.327], [9.57, 6.513, 12.963], [3.285, 3.558, 9.481], [4.357, 10.012, 9.086], [9.771, 6.56, 8.311], [8.523, 6.647, 10.527], [6.4, 3.652, 8.278], [5.002, 7.804, 6.234], [8.697, 2.614, 5.751], [0.359, 7.813, 10.467], [8.28, 0.032, 5.777], [10.048, 0.483, 10.35], [5.962, 10.139, 11.992], [2.171, 6.97, 12.352], [8.847, 0.067, 9.296], [6.451, 1.038, 11.274], [0.749, 9.182, 12.799], [6.719, 10.214, 6.182], [3.318, 1.574, 5.923], [5.481, 2.404, 7.707], [8.354, 3.47, 14.643], [6.07, -0.381, 15.368], [8.514, 4.124, 6.308], [2.122, 0.716, 9.872], [6.064, 8.851, 5.557], [4.431, 5.396, 15.505], [7.354, 7.876, 12.436], [1.253, 4.799, 8.018], [3.509, 7.319, 13.268], [6.407, 1.637, 22.546], [9.01, 8.484, 20.182], [7.872, 1.635, 23.938], [3.104, 8.524, 14.291], [10.413, 3.45, 20.72], [1.154, 5.138, 22.549], [1.154, 8.642, 22.546], [1.156, 1.64, 22.556], [9.13, 8.65, 22.348], [3.918, 6.891, 24.305], [3.71, 4.064, 15.991], [7.473, 1.426, 19.22], [2.555, 3.252, 20.312], [6.724, 3.383, 24.368], [3.881, 8.652, 22.349], [9.163, 4.047, 16.383], [7.644, 3.976, 17.577], [3.916, 3.389, 24.315], [5.294, 6.886, 22.839], [7.876, 5.134, 23.937], [2.429, 0.591, 15.552], [1.479, 6.89, 24.358], [9.132, 1.638, 22.356], [5.288, -0.112, 22.838], [6.356, 3.276, 19.014], [5.271, 4.937, 18.738], [5.134, -0.15, 20.631], [10.538, -0.11, 22.84], [4.778, 8.926, 18.376], [6.158, 0.025, 18.7], [3.724, 8.814, 20.212], [6.729, 6.885, 24.364], [3.891, 5.031, 20.138], [2.261, 2.758, 15.893], [7.876, 8.639, 23.935], [3.651, 1.619, 20.22], [9.859, -0.111, 20.609], [2.354, 2.202, 17.828], [2.626, 5.138, 23.935], [6.403, 8.637, 22.549], [2.625, 1.639, 23.943], [9.164, 3.389, 24.312], [7.894, 6.719, 20.081], [1.472, -0.113, 24.367], [4.229, 6.517, 16.696], [9.3, 5.95, 15.867], [2.422, 8.086, 18.806], [7.836, 3.612, 20.365], [9.163, -0.113, 24.313], [10.494, 6.843, 20.653], [5.094, 3.348, 20.751], [9.064, 5.186, 20.3], [6.721, -0.112, 24.364], [10.108, 5.086, 18.514], [3.914, -0.11, 24.311], [1.476, 3.391, 24.37], [10.541, 6.89, 22.836], [9.112, 1.787, 20.254], [0.888, 6.798, 18.525], [10.54, 3.387, 22.844], [7.525, 9.188, 19.116], [9.131, 5.14, 22.352], [9.168, 6.891, 24.305], [3.884, 5.135, 22.352], [2.625, 8.642, 23.933], [3.881, 1.642, 22.357], [5.288, 3.384, 22.843], [9.941, 8.187, 18.452], [6.405, 5.133, 22.553], [1.103, 3.468, 18.86], [4.5, 6.917, 20.654], [0.579, 3.526, 16.655], [9.772, 8.629, 15.136], [6.382, 0.348, 16.756], [6.674, 3.719, 13.604], [3.536, 8.388, 16.735], [2.568, -0.02, 20.13], [7.315, 5.17, 12.365], [1.163, 1.728, 12.129], [10.096, 0.918, 14.959], [9.314, 10.136, 13.759], [1.32, 4.148, 14.335], [4.962, 1.765, 18.691], [6.986, 6.907, 17.488], [0.23, 6.867, 14.754], [10.89, -0.098, 17.395], [10.134, 2.049, 18.61], [3.15, 0.234, 13.722], [4.992, 0.51, 14.484], [2.1, 3.654, 12.608], [4.764, 7.756, 12.35], [1.364, 7.192, 16.569], [3.136, 2.396, 13.823], [2.239, 5.309, 18.959]]}, "run_times": ["melt and quench of 2 cells with the learned potential PET-MAD, 64 runs (166 atoms): 2,063 to 6,003 s each on 4 vCPUs (AMD EPYC, Intel Xeon).", "r²SCAN relaxation, 128 runs (166 atoms): 557 to 3,109 s each on 16 vCPUs (AMD EPYC, Intel Xeon).", "HSE06 single point, 4 runs (166 atoms): 847 to 1,569 s each on 16 vCPUs (AMD EPYC, Intel Xeon)."]}